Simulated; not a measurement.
{"material": "amorphous Ti₀.₅Y₀.₅O₁.₂₇N₀.₃₂ on monolayer MoS₂", "family": "amorphous insulators on monolayer channels", "design": {"channel": "MoS2", "host": "Y", "guest": "Ti", "share": 0.5, "nitrogen": 0.2}, "what": "one cell of amorphous Ti₀.₅Y₀.₅O₁.₂₇N₀.₃₂", "formula": "Ti20Y20N12O52", "method": "Quenched from the melt with the learned potential PET-MAD, which also gave the vibrations, and relaxed with its cell in r²SCAN (our DFT code). The gap with vibrations is from one snapshot, so its difference from the gap at rest is noisy. A gap is at Γ. It passes over one filled level for every 20 anions, and up to as many empty ones that are spread over fewer than ten atoms. The optical permittivity is from r²SCAN in VASP.", "check_against_measurements": {"summary": "This method failed its check, against 20 barriers for holes by photoemission on MoS₂ and WS₂ of one or more layers. A change of insulator was 1.31 eV off (root mean square), where 0.5 was allowed and predicting no change gives 1.28. The values were 1.0 eV off, and the worst, one each of TiO₂ and ZnO, 2.5 eV. Three changes of channel on silica were 0.95 eV off, against 0.57. Six conduction edges by internal photoemission were from 0.4 eV too low to 1.4 eV too high. These figures are from before hydrogen was tethered to the anions in the melt. The channel's gap, which the barrier for electrons subtracts, is unchecked, as are the density, the permittivity and the bonds.", "properties": {}}, "caveats": ["By our own rule, a cell is partly crystallised if its cations' strongest Bragg peak is over half a perfect crystal's. Glassy ones have 0.15 to 0.4 of it, and some lie between.", "The hybrid's gaps of these glasses can miss those of real films by about 2 eV either way. Silica's is 9.9 eV against a measured 8.9 (Afanas'ev and Stesmans, 2000)."], "quench_ps": 13.8, "partly_crystallised": false, "density_g_cm3": 4.537, "optical_permittivity_zz": 4.972, "gap_ev": {"r2scan": 2.913, "hse06": 3.898, "dielectric_dependent_pbe0": 4.239, "dielectric_dependent_pbe0_with_vibrations": 4.003}, "cations": {"Ti": {"anions_around": 5.35, "median_bond_angstrom": 1.955}, "Y": {"anions_around": 7.2, "median_bond_angstrom": 2.345}}, "largest_force_left_ev_angstrom": 0.031, "structure_from_learned_potential": {"lattice_angstrom": [[11.1, 0.0, 0.0], [0.0, 11.1, 0.0], [0.0, 0.0, 11.1]], "sites_fractional": [["O", 0.3531, 0.8508, 0.8906], ["O", 0.4045, 0.3141, 0.4384], ["O", 0.6674, 0.9293, 0.3517], ["O", 0.2192, 0.2178, 0.6381], ["O", 0.9437, 0.1236, 0.5849], ["O", 0.6205, 0.4604, 0.7993], ["Y", 0.964, 0.2049, 0.2824], ["Y", 0.1176, 0.4855, 0.8912], ["Y", 0.5388, 0.6722, 0.5028], ["O", 0.4236, 0.0879, 0.5737], ["Ti", 0.2083, 0.3442, 0.1176], ["O", 0.3586, 0.0541, 0.0925], ["N", 0.4711, 0.6348, 0.9077], ["Y", 0.6728, 0.5874, 0.9696], ["Y", 0.4642, 0.2193, 0.0154], ["O", 0.4613, 0.8614, 0.496], ["Ti", 0.2819, 0.2303, 0.7973], ["Y", 0.5121, 0.3223, 0.6042], ["O", 0.9176, 0.3297, 0.4262], ["O", 0.2212, 0.6814, 0.5008], ["Ti", 0.8291, 0.7103, 0.4903], ["Ti", 0.2639, 0.0949, 0.5195], ["Ti", 0.9067, 0.4933, 0.0866], ["O", 0.6959, 0.6661, 0.3804], ["N", 0.6103, 0.2252, 0.1652], ["N", 0.1206, 0.1915, 0.1331], ["Ti", 0.022, 0.8827, 0.2445], ["O", 0.6558, 0.18, 0.9216], ["O", 0.0036, 0.0143, 0.3373], ["N", 0.1422, 0.7301, 0.9568], ["Ti", 0.6549, 0.087, 0.7749], ["O", 0.9197, 0.8496, 0.1043], ["O", 0.0375, 0.3882, 0.0454], ["O", 0.704, 0.6981, 0.613], ["Y", 0.5341, 0.8462, 0.9842], ["O", 0.1628, 0.4357, 0.2736], ["Ti", 0.4636, 0.4574, 0.8546], ["N", 0.4349, 0.2933, 0.7954], ["O", 0.8889, 0.8112, 0.3507], ["Ti", 0.0509, 0.222, 0.9579], ["N", 0.2746, 0.5289, 0.7759], ["O", 0.1907, 0.4452, 0.514], ["O", 0.5806, 0.7019, 0.1167], ["Y", 0.8486, 0.9804, 0.4619], ["Ti", 0.7835, 0.2624, 0.5166], ["Ti", 0.2515, 0.3432, 0.3812], ["Ti", 0.9717, 0.7381, 0.9694], ["O", 0.3219, 0.7541, 0.1482], ["O", 0.9423, 0.8458, 0.8531], ["O", 0.7776, 0.4163, 0.9886], ["Y", 0.3913, 0.9273, 0.7056], ["O", 0.8839, 0.2103, 0.9539], ["Ti", 0.7578, 0.2612, 0.0836], ["Y", 0.2179, 0.9567, 0.9794], ["N", 0.8219, 0.1215, 0.1551], ["N", 0.9089, 0.577, 0.4651], ["O", 0.7208, 0.7719, 0.9282], ["O", 0.4933, 0.4192, 0.0118], ["O", 0.788, 0.5925, 0.1524], ["O", 0.4447, 0.5144, 0.5851], ["O", 0.1998, 0.9751, 0.606], ["O", 0.2505, 0.5278, 0.0694], ["Y", 0.0408, 0.3072, 0.5921], ["Ti", 0.676, 0.0779, 0.2396], ["O", 0.2912, 0.0217, 0.3622], ["O", 0.8569, 0.3649, 0.6374], ["O", 0.02, 0.6111, 0.1377], ["Y", 0.7656, 0.4798, 0.3391], ["O", 0.1261, 0.7522, 0.2834], ["Ti", 0.5335, 0.3021, 0.3158], ["Y", 0.7328, 0.7807, 0.2161], ["O", 0.3103, 0.074, 0.8343], ["Y", 0.3076, 0.807, 0.3558], ["O", 0.3644, 0.7258, 0.6846], ["O", 0.1493, 0.9541, 0.1636], ["O", 0.4238, 0.654, 0.3448], ["O", 0.9016, 0.8481, 0.6025], ["Y", 0.0096, 0.9881, 0.7086], ["O", 0.5432, 0.123, 0.359], ["N", 0.3356, 0.2725, 0.215], ["Ti", 0.5572, 0.9966, 0.469], ["O", 0.8529, 0.3629, 0.1942], ["Y", 0.8357, 0.0027, 0.9912], ["O", 0.0417, 0.3202, 0.805], ["O", 0.5649, 0.4506, 0.2585], ["O", 0.6753, 0.2215, 0.6657], ["O", 0.1596, 0.2122, 0.4105], ["O", 0.8089, 0.0278, 0.7908], ["Y", 0.4417, 0.578, 0.1627], ["Ti", 0.2938, 0.5727, 0.611], ["Y", 0.7471, 0.8335, 0.7425], ["Ti", 0.2587, 0.1077, 0.2138], ["O", 0.0639, 0.0627, 0.8977], ["Ti", 0.1814, 0.6733, 0.113], ["O", 0.6711, 0.9944, 0.5844], ["O", 0.6608, 0.9544, 0.1108], ["N", 0.2359, 0.2993, 0.9505], ["O", 0.9251, 0.5832, 0.9227], ["Y", 0.7842, 0.3311, 0.8081], ["Ti", 0.3311, 0.685, 0.846], ["O", 0.7819, 0.1441, 0.3829], ["Y", 0.088, 0.5838, 0.3917], ["N", 0.6535, 0.3429, 0.4488], ["N", 0.5715, 0.9481, 0.8036]]}, "structure_after_r2scan": {"lattice_angstrom": [[11.082, -0.131, 0.037], [-0.131, 11.132, -0.247], [0.037, -0.247, 11.089]], "sites_fractional": [["O", 0.3535, 0.8619, 0.8849], ["O", 0.4, 0.3033, 0.4342], ["O", 0.6735, 0.9373, 0.3472], ["O", 0.2409, 0.2263, 0.6254], ["O", 0.9688, 0.1072, 0.5898], ["O", 0.6158, 0.4745, 0.7995], ["Y", 0.9671, 0.2138, 0.2826], ["Y", 0.1297, 0.488, 0.9094], ["Y", 0.5317, 0.6687, 0.5128], ["O", 0.4343, 0.0912, 0.5711], ["Ti", 0.2076, 0.3384, 0.1248], ["O", 0.3613, 0.0589, 0.0823], ["N", 0.4647, 0.6477, 0.9071], ["Y", 0.6645, 0.5869, 0.9778], ["Y", 0.4621, 0.2338, 0.009], ["O", 0.4666, 0.8628, 0.4951], ["Ti", 0.2712, 0.2378, 0.7974], ["Y", 0.4988, 0.3082, 0.6026], ["O", 0.9251, 0.3328, 0.437], ["O", 0.2039, 0.6802, 0.5157], ["Ti", 0.8217, 0.7153, 0.4856], ["Ti", 0.2733, 0.0958, 0.5124], ["Ti", 0.9055, 0.4938, 0.0845], ["O", 0.6851, 0.6743, 0.3778], ["N", 0.6116, 0.226, 0.162], ["N", 0.1241, 0.182, 0.1289], ["Ti", 0.0216, 0.8795, 0.244], ["O", 0.6525, 0.186, 0.9104], ["O", 0.9991, 0.0187, 0.3261], ["N", 0.1519, 0.7271, 0.9563], ["Ti", 0.6637, 0.0784, 0.7644], ["O", 0.9231, 0.8469, 0.1017], ["O", 0.035, 0.3815, 0.045], ["O", 0.7006, 0.6957, 0.6116], ["Y", 0.5313, 0.8479, 0.9871], ["O", 0.1452, 0.4167, 0.2804], ["Ti", 0.4569, 0.4687, 0.8506], ["N", 0.4285, 0.3019, 0.7978], ["O", 0.888, 0.8143, 0.3498], ["Ti", 0.0501, 0.2191, 0.9575], ["N", 0.2718, 0.5347, 0.7758], ["O", 0.1866, 0.4432, 0.5163], ["O", 0.5745, 0.704, 0.122], ["Y", 0.8544, 0.9867, 0.4645], ["Ti", 0.7798, 0.2755, 0.5142], ["Ti", 0.2467, 0.339, 0.386], ["Ti", 0.9798, 0.7299, 0.9663], ["O", 0.3291, 0.7583, 0.1659], ["O", 0.9455, 0.8305, 0.8483], ["O", 0.7719, 0.4174, 0.9923], ["Y", 0.3932, 0.9322, 0.7013], ["O", 0.885, 0.2157, 0.9437], ["Ti", 0.7596, 0.2612, 0.0801], ["Y", 0.2133, 0.9623, 0.9756], ["N", 0.8244, 0.1273, 0.1504], ["N", 0.8959, 0.5814, 0.4568], ["O", 0.7176, 0.7707, 0.9341], ["O", 0.4934, 0.4371, 0.0095], ["O", 0.7876, 0.5954, 0.1519], ["O", 0.4372, 0.5058, 0.5866], ["O", 0.2123, 0.9699, 0.5902], ["O", 0.2474, 0.5332, 0.0888], ["Y", 0.0458, 0.2929, 0.5975], ["Ti", 0.6793, 0.081, 0.2358], ["O", 0.2992, 0.0217, 0.3554], ["O", 0.868, 0.3516, 0.6543], ["O", 0.0212, 0.6155, 0.1238], ["Y", 0.7516, 0.4874, 0.3314], ["O", 0.1232, 0.7466, 0.2888], ["Ti", 0.5288, 0.299, 0.3124], ["Y", 0.7323, 0.7852, 0.2143], ["O", 0.2881, 0.0778, 0.8219], ["Y", 0.2995, 0.8056, 0.3758], ["O", 0.3724, 0.7264, 0.677], ["O", 0.1552, 0.9408, 0.162], ["O", 0.402, 0.6432, 0.363], ["O", 0.8989, 0.8478, 0.5989], ["Y", 0.0187, 0.9739, 0.7088], ["O", 0.5485, 0.1247, 0.356], ["N", 0.3374, 0.2731, 0.215], ["Ti", 0.5626, 0.9989, 0.4658], ["O", 0.8535, 0.369, 0.1958], ["Y", 0.8475, 0.9987, 0.9884], ["O", 0.0868, 0.2963, 0.8049], ["O", 0.5568, 0.45, 0.2618], ["O", 0.6686, 0.2224, 0.6593], ["O", 0.1581, 0.2052, 0.4087], ["O", 0.8143, 0.0188, 0.79], ["Y", 0.4362, 0.5794, 0.1764], ["Ti", 0.2884, 0.5695, 0.6105], ["Y", 0.7524, 0.8228, 0.7496], ["Ti", 0.2637, 0.1049, 0.2089], ["O", 0.0483, 0.0503, 0.9087], ["Ti", 0.1876, 0.685, 0.1206], ["O", 0.676, 0.9993, 0.5818], ["O", 0.6638, 0.9548, 0.1111], ["N", 0.2486, 0.3055, 0.9621], ["O", 0.9329, 0.5734, 0.9173], ["Y", 0.7609, 0.3367, 0.8081], ["Ti", 0.3296, 0.695, 0.8403], ["O", 0.7877, 0.1501, 0.3883], ["Y", 0.0814, 0.5762, 0.3971], ["N", 0.6506, 0.3504, 0.4494], ["N", 0.5758, 0.9453, 0.7997]]}, "run_times": ["r²SCAN and HSE06 on the channel in our DFT code, 2 runs (3 to 12 atoms): 8 to 30 s each on 16 vCPUs (AMD EPYC, Intel Xeon).", "melt, quench and vibrations of the glass with PET-MAD, 6 runs (104 atoms): 1,486 to 3,245 s each on 4 vCPUs (AMD EPYC).", "r²SCAN relaxation of the glass in our DFT code, 6 runs (104 atoms): 222 to 560 s each on 16 vCPUs (AMD EPYC).", "levels of the glass in our DFT code, once with HSE06 and twice with dielectric-dependent PBE0, 6 runs (104 atoms): 264 to 636 s each on 16 vCPUs (AMD EPYC, Intel Xeon).", "melt and quench of the film with PET-MAD, 16 runs (126 atoms): 1,068 to 2,293 s each on 4 vCPUs (AMD EPYC, Intel Xeon).", "relaxation of the sheet on the film with PET-MAD and D3, 16 runs (162 atoms): 354 to 714 s each on 4 vCPUs (AMD EPYC, Intel Xeon).", "r²SCAN+rVV10 relaxation of the stack in our DFT code, 16 runs (162 atoms): 73 to 143 s each on 16 vCPUs (AMD EPYC, Intel Xeon)."]}